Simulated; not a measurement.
{"formula": "CsHoZnTe3", "space_group": "Cmcm", "property": "relaxed structure and ground state", "method": {"name": "B3LYP", "program": "our DFT code", "in_general": "The crystal is relaxed with density functional theory in our DFT code, a plane-wave PAW code, using B3LYP, a hybrid functional that was fitted to molecules, with a fifth of exact exchange, with spin. DFT starts from a learned potential's guess (PET-MAD or PET-OMat) where that lies near the starting structure, and from the starting structure too where the guess goes far. A few collinear magnetic orders are tried wherever a moment survives, and the relaxation keeps the starting symmetry unless such an order lowers it. All this is at 0 K, for perfectly ordered crystals, without zero-point energy, spin–orbit coupling, a Hubbard U or long-range dispersion forces. Here r²SCAN relaxes each crystal first and searches its magnetic orders. B3LYP then relaxes it again on a coarser k-mesh, and its energy is corrected to the usual mesh by the change that r²SCAN shows between the two. In HSE06, where we tested it, that leaves an error of about 2 meV per atom in an insulator, and up to 20 in a metal. Where both functionals give a crystal no moments and a gap of over 0.15 eV, and r²SCAN shows that the coarser mesh displaces its structure, that is corrected in the same way.", "caveats": ["Holding 4f in the core can leave false steps in formation energy against La and Lu, which keep it in the valence. We haven't measured them in B3LYP. A frozen 4f shell overstates the lanthanides' contraction. In our r²SCAN tests against measured cells, insulators' volumes were typically 2% too large with Pr or Nd and 1 to 2% too small with Dy to Tm, against 0.5% too large with Y, La or Lu.", "Spin–orbit coupling, which is left out, may narrow this gap. In our tests on 257 tellurides, pooled over methods from PBE and r²SCAN to hybrids and G₀W₀, it took 0.2 eV off the gap in the median, and up to 0.6.", "Our PAW files hold the 4f electrons of Ho in the core, as those of a trivalent ion, so its 4f moments and levels are left out unless a method treats that shell by name."]}, "notes": ["Ho is calculated as trivalent, with its 4f electrons held in the core, so their moment and levels are left out. Its PAW file is pslibrary's, regenerated by Quantum ESPRESSO 7.5's atomic code with an added f projector that was set by agreement with VASP.", "Holding 4f in the core can leave false steps in formation energy against La and Lu, which keep it in the valence. We haven't measured them in B3LYP. A frozen 4f shell overstates the lanthanides' contraction. In our r²SCAN tests against measured cells, insulators' volumes were typically 2% too large with Pr or Nd and 1 to 2% too small with Dy to Tm, against 0.5% too large with Y, La or Lu."], "structure": {"cell": {"a": 4.513, "b": 17.586, "c": 11.913}, "sites": [["Cs", "4c", 0, 0.2537, 0.25], ["Ho", "4a", 0, 0, 0], ["Zn", "4c", 0, 0.5361, 0.25], ["Te", "4c", 0, 0.9422, 0.25], ["Te", "8f", 0, 0.3847, 0.5593]], "relaxed_in": "B3LYP", "starting_structure": "a measured one from the Crystallography Open Database", "before_relaxation": {"space_group": "Cmcm", "cell": {"a": 4.376, "b": 16.721, "c": 11.582}, "sites": [["Cs", "4c", 0, 0.2555, 0.25], ["Ho", "4a", 0, 0, 0], ["Zn", "4c", 0, 0.5397, 0.25], ["Te", "4c", 0, 0.9411, 0.25], ["Te", "8f", 0, 0.3776, 0.556]]}}, "values": {"volume_Å3_per_atom": 39.4, "density_g_per_cm3": 5.24, "formation_energy_eV_per_atom": -1.335, "band_gap_eV": 2.59, "least_direct_gap_eV": 2.59, "magnetic_order_without_4f_moments": "none"}, "measured": ["Measured at 153 K: a = 4.376 Å, b = 16.721 Å and c = 11.582 Å (Yao et al., Inorganic Chemistry, 2004; COD 4312035). The relaxed volume is 11.6% larger. In the measured cell, the relaxed fractional coordinates put every atom within 0.13 Å of its measured place."], "notes_on_the_results": {"notes": ["Relaxed CsHoZnTe₃: space group Cmcm, 12 atoms in the primitive cell, 39.40 Å³ per atom, 5.24 g/cm³", "Neighbours: Cs has 8 Te (2 at 4.01, 4 at 4.02 and 2 at 4.35 Å). Ho has 6 Te (4 at 3.11 and 2 at 3.15 Å) [HoTe₆ octahedron]. Zn has 4 Te (2 at 2.66 and 2 at 2.80 Å) [ZnTe₄ tetrahedron, angles 108 to 117°]. Te1 has 2 Zn at 2.80 Å (108° apart), 2 Ho at 3.15 Å and 2 Cs at 4.01 Å. Te2 has 1 Zn at 2.66 Å, 2 Ho at 3.11 Å and 3 Cs (2 at 4.02 and 1 at 4.35 Å). The shortest Ho–Zn distance is 3.79 Å.", "Formation energy: −1.335 eV per atom, from bcc Cs (space group Im-3m), hcp Ho (space group P6_3/mmc, with weak antiferromagnetic 5d moments in B3LYP), hcp Zn (space group P6_3/mmc) and trigonal Te (space group P3_121).", "Magnetism: no moments. Ho's 4f moment is left out, since its 4f electrons are held in the core.", "r²SCAN had relaxed the crystal to 36.56 Å³ per atom.", "Band gap (B3LYP): 2.59 eV, direct, at Γ. Spin–orbit coupling, which is left out, may narrow this gap. In our tests on 257 tellurides, pooled over methods from PBE and r²SCAN to hybrids and G₀W₀, it took 0.2 eV off the gap in the median, and up to 0.6. On this structure r²SCAN's gap is 1.85 eV, and direct."]}, "run_times": {"this_calculation": ["Our DFT code, r²SCAN single point, 3 runs (12 atoms): from 7 s (20 k-points) to 17 s (24 k-points, spin-polarised) on 4 vCPUs (AMD EPYC), summing to 37 s.", "Our DFT code, r²SCAN relaxation (12 atoms, 24 k-points, 6 steps): 19 s on 4 vCPUs (AMD EPYC).", "Our DFT code, r²SCAN relaxation (12 atoms, 120 k-points, 3 steps): 8 s on 16 vCPUs (AMD EPYC).", "Our DFT code, B3LYP relaxation (12 atoms, 20 k-points, 8 steps): 8.5 min on 16 vCPUs (AMD EPYC).", "Our DFT code, r²SCAN single point with band energies (12 atoms, 24 k-points, bands at 48 k-points): 11 s on 16 vCPUs (Intel Xeon).", "Our DFT code, r²SCAN single point with band energies (12 atoms, 24 k-points, bands at 4 k-points): 15 s on 4 vCPUs (AMD EPYC).", "Our DFT code, B3LYP single point with band energies (12 atoms, 24 k-points, bands at 1 k-point): 1.8 min on 16 vCPUs (Intel Xeon).", "Together these used 2.9 vCPU-hours."]}}